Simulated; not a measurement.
{"material": "amorphous As₉Se₉₁", "family": "selector and phase-change alloys", "design": {"base": "Se", "second": "As", "second_percent": 9, "third": null, "third_percent": 0, "fourth": null, "fourth_percent": 0}, "nominal_atomic_percent": {"As": 9.0, "Se": 91.0}, "method": "One cell of this glass, which learned potentials quenched from the melt and DFT then relaxed. One cell's values scatter about the glass's. The melts were cooled under a load, which was chosen to bring six trial glasses near their measured densities. So fast a quench leaves more disorder than a real glass has, and the composition may really crystallise or unmix. VASP then calculated the cells in r²SCAN+rVV10 at one k-point, without spin. A cell counts as relaxed if no force is over 0.15 eV/Å. A learned potential proposes how the ions follow a strain or a field, and directions in which it slides are pinned. That can leave one cell's modulus a fifth too high. The moduli are Voigt's averages, an upper bound. Neighbours are counted within 0.4 Å of the sum of their covalent radii but not across four-membered rings, and their means are over the atoms. The mean bond length averages each kind of bond's median. The formation energy is from the elements' crystals and molecules, whose runs had their own cutoff and k-meshes, with no correction. The electrons' responses are plain r²SCAN's. The spectrum is of independent electrons on a finer mesh, with the empty bands raised by HSE06's shift. Tauc's line is fitted where α is 100,000 to 400,000 per cm. The index is at 1550 nm, from that spectrum alone. The index leaves out the defects' absorption, below the Tauc gap or under 0.25 eV in r²SCAN. A nearly gapless cell's index can be a fifth from the others'.", "check_against_measurements": {"summary": "Against measurements on chalcogenide films and glasses, this method's mean error, and its root-mean-square error in a change, were: density 3% low and 4% (32 cases, and 1 with no value); Young's modulus 14% low and 20% (32 cases); index 7% high and 11% (18 cases); dielectric constant κ 4% high and 24% (8 cases, and 2 with no value); Tauc gap 22% low and 29% (27 cases). Over amorphous materials of all sorts, they were 1% high and 2% for 50 bond lengths, and 1% high and 13% for 53 coordination numbers. Between like materials the Tauc gap did no better than predicting no change. There were too few cases to judge dielectric constant κ. No formation energy or thermal conductivity was compared.", "properties": {"density": {"bar": "met", "least_change_taken_as_resolved": "10%"}, "Young's modulus": {"bar": "missed, with an error in a change of 20%, against a bar of 13% and 44% for predicting no change", "least_change_taken_as_resolved": "22%"}, "refractive index": {"bar": "missed, with an error in a change of 11%, against a bar of 3.5% and 22% for predicting no change", "least_change_taken_as_resolved": "13%"}, "mean bond length": {"bar": "missed, with an error in a change of 2.7% among films, against a bar of 2% and 22% for predicting no change", "least_change_taken_as_resolved": "4%"}, "mean coordination number": {"bar": "missed, with an error in a change of 13% (15% among films), against a bar of 10% and 69% for predicting no change", "least_change_taken_as_resolved": "17%"}}, "failed": {"Tauc gap, between like materials": "an error in a change of 29%, against a bar of 9% and 24% for predicting no change"}}, "atoms_in_the_cell": {"As": 8, "Se": 89}, "density_g_per_cm3": 4.264, "youngs_modulus_gpa": 12.299, "mean_coordination": 2.103, "mean_bond_length_angstrom": 2.38, "formation_energy_ev_per_atom": 0.079, "bulk_modulus_gpa": 11.195, "shear_modulus_gpa": 4.67, "failures": [], "structure_from_the_learned_potential": {"cubic_cell_side_angstrom": 14.408, "positions_angstrom": {"As": [[10.029, 11.106, 8.274], [3.168, 11.592, 13.182], [12.451, 6.651, 5.255], [8.082, 9.569, 5.616], [10.312, 4.14, 4.553], [10.293, 0.969, 1.279], [5.439, 5.983, 14.125], [14.38, 7.732, 3.627]], "Se": [[8.427, 2.807, 3.87], [7.733, 10.884, 13.42], [6.016, 0.46, 4.588], [12.111, 2.582, 4.632], [13.524, 2.685, 12.088], [7.437, 4.217, 10.925], [0.302, 13.485, 6.752], [1.493, 6.535, 11.805], [7.06, 1.064, 6.675], [13.648, 12.19, 11.423], [9.025, 12.566, 9.883], [8.593, 0.8, 11.976], [14.007, 11.299, 4.546], [4.619, 11.0, 0.635], [6.012, 8.933, 8.539], [12.977, 8.927, 10.752], [6.998, 13.974, 0.254], [3.763, 9.721, 11.764], [1.73, 2.17, 5.045], [5.726, 6.631, 7.911], [2.481, 2.559, 2.856], [1.924, 3.145, 9.705], [7.73, 8.555, 10.023], [5.739, 12.842, 11.439], [2.395, 7.148, 6.294], [10.761, 5.109, 11.219], [7.952, 6.423, 2.169], [11.135, 11.364, 0.475], [7.957, 4.099, 13.175], [0.764, 5.343, 0.901], [8.746, 13.637, 1.857], [13.4, 4.468, 7.58], [5.222, 6.704, 11.499], [9.747, 5.684, 13.279], [1.146, 12.793, 1.115], [12.611, 8.115, 7.074], [9.928, 11.704, 12.974], [3.256, 11.019, 9.823], [14.087, 14.277, 14.391], [2.023, 9.47, 6.465], [8.971, 2.97, 1.593], [13.038, 13.117, 3.458], [5.189, 2.062, 11.405], [10.274, 9.726, 4.622], [11.258, 8.45, 12.454], [8.362, 11.702, 6.658], [0.631, 8.778, 11.819], [3.712, 7.67, 2.555], [10.919, 13.527, 4.413], [13.326, 6.437, 1.867], [7.913, 8.559, 13.396], [3.785, 4.235, 14.082], [5.054, 13.245, 1.292], [4.711, 6.935, 5.852], [6.692, 12.347, 9.321], [4.833, 3.777, 6.622], [9.712, 4.467, 6.892], [4.05, 0.035, 11.088], [12.989, 5.03, 11.739], [5.278, 1.827, 7.917], [12.844, 12.226, 7.723], [8.772, 2.211, 10.215], [13.387, 6.459, 8.74], [4.013, 14.01, 5.342], [1.017, 10.907, 14.124], [12.144, 9.139, 0.005], [12.358, 13.288, 9.723], [10.616, 1.119, 13.323], [9.706, 8.759, 8.733], [11.331, 0.833, 5.976], [7.658, 8.578, 1.426], [6.935, 10.687, 3.79], [11.359, 3.392, 8.143], [0.64, 3.082, 1.494], [1.391, 3.011, 12.086], [4.656, 12.022, 6.381], [2.5, 3.893, 6.457], [1.929, 9.096, 2.735], [4.765, 10.474, 4.637], [1.697, 13.948, 8.523], [3.245, 6.347, 10.271], [5.163, 2.36, 13.741], [0.496, 1.627, 8.803], [0.424, 14.072, 12.191], [1.426, 10.07, 8.667], [5.872, 5.321, 2.13], [13.114, 9.676, 3.006], [3.725, 7.62, 0.145], [10.464, 7.409, 4.194]]}}, "structure_relaxed_by_dft": {"cubic_cell_side_angstrom": 14.375, "positions_angstrom": {"As": [[10.03, 10.88, 8.308], [3.353, 11.567, 13.405], [12.67, 6.752, 5.416], [8.169, 9.249, 5.591], [10.174, 4.109, 4.353], [10.082, 1.06, 1.443], [5.408, 6.015, 14.05], [14.27, 7.861, 3.569]], "Se": [[8.305, 2.651, 4.041], [7.867, 10.99, 13.261], [6.705, 14.33, 4.967], [11.998, 2.608, 4.813], [13.716, 3.041, 11.716], [7.558, 4.15, 10.961], [0.182, 13.586, 6.605], [1.467, 6.495, 11.788], [7.252, 1.309, 6.986], [13.793, 12.295, 11.33], [9.053, 12.563, 9.726], [8.615, 0.72, 12.281], [14.164, 11.447, 4.508], [4.838, 10.713, 0.741], [5.878, 8.71, 8.418], [13.08, 9.122, 10.816], [6.722, 13.974, 0.524], [3.86, 9.803, 11.844], [1.483, 1.97, 4.692], [5.464, 6.43, 7.695], [2.084, 1.965, 2.438], [2.019, 3.453, 9.176], [7.512, 8.32, 9.992], [5.874, 12.997, 11.399], [1.724, 7.236, 7.097], [10.679, 4.888, 11.332], [8.3, 6.401, 1.876], [11.283, 11.254, 0.284], [7.919, 4.137, 13.225], [0.879, 5.292, 0.883], [8.763, 13.427, 1.648], [13.014, 4.493, 7.927], [5.17, 6.642, 11.533], [9.881, 5.54, 13.49], [1.165, 13.034, 1.113], [12.596, 8.244, 7.144], [10.125, 11.619, 12.723], [3.314, 11.184, 9.995], [13.898, 14.254, 14.292], [1.811, 9.601, 6.912], [8.366, 2.74, 1.691], [13.043, 13.236, 3.459], [4.999, 2.216, 11.217], [10.306, 9.646, 4.51], [11.235, 8.369, 12.253], [8.345, 11.369, 6.673], [0.58, 8.681, 12.124], [3.94, 7.259, 2.7], [10.913, 13.487, 4.423], [13.402, 6.395, 1.82], [7.785, 8.669, 13.228], [3.81, 4.196, 14.153], [5.13, 12.832, 1.768], [3.832, 6.878, 6.119], [6.689, 12.257, 9.289], [4.872, 3.377, 5.58], [9.541, 4.87, 6.61], [4.079, 0.086, 10.93], [12.947, 5.356, 11.665], [5.199, 2.071, 7.607], [12.878, 12.208, 7.686], [8.698, 1.952, 10.389], [13.007, 6.499, 9.099], [4.494, 13.876, 5.307], [1.171, 10.974, 14.362], [11.952, 8.874, 14.328], [12.357, 13.276, 9.686], [10.637, 1.286, 13.504], [9.619, 8.558, 8.892], [11.137, 0.821, 6.043], [8.058, 8.605, 1.273], [6.881, 10.465, 3.908], [10.802, 3.619, 8.089], [0.406, 2.992, 1.145], [1.63, 3.198, 11.587], [4.482, 11.845, 6.48], [2.627, 3.892, 5.508], [2.149, 8.744, 3.273], [4.732, 10.228, 4.762], [1.758, 14.15, 8.206], [3.206, 6.482, 10.213], [5.163, 2.374, 13.589], [0.569, 1.892, 8.346], [0.445, 14.271, 12.146], [1.284, 10.569, 8.972], [6.142, 5.441, 2.188], [13.23, 9.893, 2.87], [3.684, 7.596, 0.337], [10.857, 7.443, 3.951]]}}, "run_times": ["melt and quench on a learned NEP in LAMMPS, and an anneal on PET-MAD-S 1.6, 6 runs (97 to 104 atoms): 795 to 1,091 s each on 4 vCPUs (AMD EPYC, Intel Xeon).", "r²SCAN+rVV10 relaxation in VASP, 6 runs (97 to 104 atoms): 626 to 3,206 s each on 16 vCPUs (AMD EPYC, Intel Xeon).", "r²SCAN response to a field in VASP, 4 runs (98 to 104 atoms): 1,360 to 2,953 s each on 16 vCPUs (AMD EPYC, Intel Xeon).", "r²SCAN+rVV10 force constants in VASP, 4 runs (98 to 104 atoms): 493 to 861 s each on 16 vCPUs (AMD EPYC, Intel Xeon).", "r²SCAN+rVV10 elastic constants in VASP, with no result: 1,442 s on 16 vCPUs (AMD EPYC).", "HSE06 levels in VASP, 4 runs (98 to 104 atoms): 218 to 396 s each on 16 vCPUs (AMD EPYC).", "r²SCAN optical spectrum in VASP, 4 runs (98 to 104 atoms): 416 to 810 s each on 16 vCPUs (AMD EPYC, Intel Xeon).", "r²SCAN+rVV10 elastic constants in VASP, 5 runs (97 to 103 atoms): 1,001 to 1,856 s each on 16 vCPUs (AMD EPYC)."]}